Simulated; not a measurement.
{"formula": "NbNi5Ga4", "space_group": "P4/mmm", "property": "Bader charges", "method": {"name": "r²SCAN, with Bader's analysis of the density", "program": "our DFT code", "known_error": "In our tests on over 100 crystals, our DFT code's and VASP's mean charges of an element differed by 0.01 e in the median, and by about 0.3 e at most, in perchlorates, where our DFT code's match a calculation with all the electrons."}, "notes": ["Sites are numbered by element in the order of the structure's list, and are given only where an element's atoms differ by 0.05 e or more.", "A Bader charge is not an oxidation state: in a salt it's usually smaller, and in an alloy it also counts how the atoms share the space.", "Our own script averages the atoms' charges, and gives any maximum of the density on a bond between two like atoms of a non-metal or metalloid to those atoms.", "Electrons between the atoms, as in an electride, count as an atom's unless the density has a maximum there."], "values": {"mean_charges_e": {"Nb": 0.87, "Ni": -0.44, "Ga": 0.33}, "charges_of_unlike_sites_e": {"Ni1": -0.35, "Ni2": -0.58, "Ni3": -0.34}, "mean_basin_volumes_Å3": {"Nb": 14.4, "Ni": 12.4, "Ga": 11.8}}, "structure": {"cell": {"a": 2.834, "c": 15.354}, "sites": [["Nb", "1a", 0, 0, 0], ["Ni", "1d", 0.5, 0.5, 0.5], ["Ni", "2h", 0.5, 0.5, 0.1194], ["Ni", "2h", 0.5, 0.5, 0.3076], ["Ga", "2g", 0, 0, 0.2109], ["Ga", "2g", 0, 0, 0.4039]], "relaxed_in": "r²SCAN", "starting_structure": "a calculated one from the Alexandria database"}, "ground_state": {"method": "r²SCAN", "program": "our DFT code", "energy_above_hull_meV_per_atom": 66, "magnetic_order": "none"}, "run_times": {"this_property": ["Our DFT code, r²SCAN single point with Bader charges (10 atoms, 864 k-points): 73 s on 4 vCPUs (Intel Xeon)."]}}